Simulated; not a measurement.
{"property": "capture of carriers at a defect's level", "host": "β-Si₃N₄", "formula": "Si3N4", "space_group": "P6_3/m", "defect": "C on a site of Si next to C on a site of Si", "symbol": "C_Si–C_Si", "level": "(0/-1)", "method": "Every value is calculated by DFT, and not measured, in our plane-wave PAW DFT code. Each is under its method's name: the screened hybrid HSE06; DD-r²SCAN, which is r²SCAN with a share of 1/ε∞ = 0.248 of unscreened exact exchange; the middle-range hybrid HISS; or plain r²SCAN, whose gap is too narrow. The cell has 168 sites, on r²SCAN's lattice, with one mean-value k-point and smooth cutoffs centred on 480 eV (HSE06 and HISS) and 510 eV (DD-r²SCAN and r²SCAN). Each charge's start came from a search of many sites, shapes and spins in r²SCAN and HSE06, on an earlier build. HSE06 relaxed those starts. To find two states that a downhill path joins, one charge's structure is then given the other charge and relaxed. Each method relaxed both states at those spins, and followed each along the line through the minima, with closed shells kept unpolarised. Lower electronic states were searched for at both minima's structures, and not at the other points. The points take a looser SCF tolerance than the default, which moved a test's energy by under 0.2 meV. Where the carrier leaves its orbital on the defect, the difference of the two curves is extended as a straight line. Levels have Kumagai and Oba's correction (Phys. Rev. B 89, 195205), and count from that method's own band edges. The ions beyond the cell are added, as a second vibration that a point charge displaces, to the relaxation energies, Huang–Rhys factors, light, barriers and cross-sections. Cross-sections follow Alkauskas, Yan and Van de Walle (Phys. Rev. B 90, 075202), on each method's anharmonic curves. All take HSE06's electron–phonon coupling with the bands within 26 meV of the edge, uncorrected for the cell's charge, and a point charge's Sommerfeld factor at HSE06's harmonic mean mass. That analysis is by our own code. There is no spin–orbit coupling, dispersion term, vibrational entropy or narrowing of the gap by vibrations.", "lab_check": {"result": "This kind missed most of the marks that were set before it was compared with measurements. Only its levels passed. The figures are HSE06's, mostly for Si, Ge and GaN, and no gate oxide or silicon nitride was checked.", "levels": "Passed in HSE06 and DD-r²SCAN, and missed in the other two. 55 of 57 were found, and missed by 0.13 eV on average (10% of the gap), and by up to 0.67. DD-r²SCAN's missed by 0.13, HISS's by 0.18 and r²SCAN's by 0.28. Differences within a host missed by 0.14 eV, which is 90% of their mean size, though those over 0.2 eV had the right sign in 93% of pairs. The only three in oxides (Ga₂O₃ and ZnO) were all about 0.4 eV too shallow (34 to 71% of their depth). HSE06's gaps of GaN and AlN are 8% too narrow, and the other hybrids' 5 to 16% too wide. Oxides' gaps may be further off.", "relaxation_energies": "Missed. 20 were too large by 0.17 eV on average (53% of the measured mean), as an offset and not a factor, and the other hybrids' were larger still. In GaN about 0.07 eV of that comes from how the measured ones are defined. Changes within a host were good to 28%, and those over 0.1 eV had the right sign in 96% of pairs. Ten phonon energies were 37% too low, largely as they leave out the ions beyond the cell.", "light": "Missed. All 16 energies were too low, by 0.45 eV on average (17%; DD-r²SCAN's missed by 12% and HISS's by 11%) and by up to 1.3 in ZnO, though changes over 0.2 eV within a host all had the right sign. Ten widths in GaN were within 11% on average, but their order was unreliable.", "cross_sections": "Missed badly. 30 of 44 got a value. The 16 that release under three times their relaxation energy were off by a median factor of 10, and by up to 10⁵. The other 14 were off by a median factor of about 6,000, and by up to 10¹⁰ or more, nearly all too low, as were all 7 at attractive centres.", "barriers": "Missed. The cross-sections' own had a value for only 11, which missed by 0.02 eV on average, or as much as their size. Of the 16 classical barriers on the curves, 8 were under 0.1 eV, and the rest were 0.12 to 2.3 eV. So a high barrier or a small cross-section here doesn't show that the real capture is slow."}, "known_error": "A random sample, of 69 levels of 25 defects, was repeated in HSE06 in a cell about twice as large, at one k-point. In gaps over 2 eV the levels moved by 0.3% of the gap on average, the relaxation energies by 1.5% of their mean and the barriers by 5% of theirs. In narrower gaps those were 1.3%, 7% and 27%, the last mostly in a few cases. Cross-sections typically moved under twofold, but at worst by over 10⁵ (in Ge). By the later, fuller set of those repeats, about one in nine distances between the minima, and one in seven Huang–Rhys factors, moved by 10% or more. Searching 26 crossings in all coordinates changed their barriers by about 20% of their mean, and lowered 5 by over 0.1 eV. In a small cell, VASP's HSE06 repeated 172 sums of the two relaxation energies to 0.3% of their mean in the wider gaps, and to 0.5% in the narrower. In one more it ended in another electronic state, and was 55% higher. A barrier that rests on an extended curve is rough. Searching 61 defects again, with three times the random moves, found a lower state at 7 of their 183 stable charges (4%).", "definitions": "Q is the mass-weighted distance along the straight line from the higher charge's minimum (x = 0) to the lower's (x = 1). A charge's relaxation energy is its energy at the other's structure above its own minimum. Its phonon energy is from the cell's curvature along Q about that minimum, and its Huang–Rhys factor counts the phonons in its relaxation. A barrier on the curves is the least classical energy at which the two states meet, with the carrier at its band's edge. Tunnelling or a crossing off the line can make a real activation energy far lower, and a repulsive centre's field adds to it. Marcus's is (released − λ)²/4λ, for the mean relaxation energy λ, where the two are within twofold. A capture is inverted if it releases more than the final charge's relaxation energy. Light's energies are vertical ones, between the level and that band's edge. They're given where they lie in the gap and both charges keep the carrier on the defect, and don't show that it glows. A width is at half height, for a Gaussian. It takes one vibration along the line for all those in the cell, and so is narrower than they would give wherever soft and stiff ones both take part. A cross-section is for direct capture by many phonons alone, into one final structure, and is the coefficient over √(3kT/m), with the density-of-states mass. It leaves out capture through excited or hydrogen-like states, other vibrations, Auger capture and light, so a real one can be far larger. The carrier is taken to be in its band, though many oxides trap holes by themselves. A host's atom between the sites, with an empty site beside it, has sometimes just swung aside by about 1 Å, with its bonds whole. A small v is a vacancy.", "notes_with_values_in_HSE06_unless_they_name_another_method": ["Some of these results are doubtful; see the notes after them."], "band_gap_eV": {"HSE06": 5.77, "DD-r²SCAN": 6.95, "HISS": 6.62, "r²SCAN": 4.99}, "level_above_valence_band_eV": {"HSE06": 3.79, "DD-r²SCAN": 4.23, "HISS": 4.22, "r²SCAN": 3.13}, "distance_between_the_minima_u½Å": {"HSE06": 0.97, "DD-r²SCAN": 0.99, "HISS": 0.94, "r²SCAN": 1.01}, "longest_move_of_an_atom_Å": {"HSE06": 0.17, "DD-r²SCAN": 0.18, "HISS": 0.15, "r²SCAN": 0.19}, "part_of_each_relaxation_energy_from_ions_beyond_the_cell_eV": 0.21, "states": [{"charge": 0, "net_spin_μB": 0, "structure_in_HSE06": "One C lies 0.51 Å from a 4-fold site of Si, with 3 N at 1.27 to 1.49 Å. One C lies 0.66 Å from a 4-fold site of Si, with 3 N at 1.36 to 1.41 Å. Those two atoms are 3.63 Å apart.", "relaxation_energy_eV": {"HSE06": 1.09, "DD-r²SCAN": 1.22, "HISS": 1.17, "r²SCAN": 1.11}, "phonon_energy_meV": {"HSE06": 89, "DD-r²SCAN": 93, "HISS": 96, "r²SCAN": 86}, "Huang_Rhys_factor": {"HSE06": 12.0, "DD-r²SCAN": 12.0, "HISS": 12.0, "r²SCAN": 12.0}}, {"charge": -1, "net_spin_μB": 1, "structure_in_HSE06": "One C lies 0.52 Å from a 4-fold site of Si, with 3 N at 1.26 to 1.49 Å. One C lies 0.83 Å from a 4-fold site of Si, with 3 N at 1.43 to 1.47 Å. Those two atoms are 3.80 Å apart.", "relaxation_energy_eV": {"HSE06": 0.78, "DD-r²SCAN": 0.86, "HISS": 0.87, "r²SCAN": 0.75}, "phonon_energy_meV": {"HSE06": 76, "DD-r²SCAN": 80, "HISS": 84, "r²SCAN": 73}, "Huang_Rhys_factor": {"HSE06": 9.1, "DD-r²SCAN": 9.7, "HISS": 9.6, "r²SCAN": 9.1}}], "electron_capture": {"reaction": "C_Si–C_Si(0) + e⁻ → C_Si–C_Si(-1)", "centre": "neutral", "energy_released_eV": {"HSE06": 1.97, "DD-r²SCAN": 2.72, "HISS": 2.4, "r²SCAN": 1.86}, "barrier_on_the_curves_eV": {"DD-r²SCAN": "not found, as the level stops moving", "r²SCAN": "not found, as the level stops moving"}, "Marcus's_barrier_eV": {"HSE06": 0.29, "DD-r²SCAN": 0.68, "HISS": 0.47, "r²SCAN": 0.23}, "emitted_light_eV": {"HSE06": 1.2, "DD-r²SCAN": 1.86, "HISS": 1.53, "r²SCAN": 1.1}, "its_width_at_0_K_eV": {"HSE06": 0.56, "DD-r²SCAN": 0.58, "HISS": 0.61, "r²SCAN": 0.53}, "absorbed_light_that_frees_the_carrier_eV": {"HSE06": 3.06, "DD-r²SCAN": 3.94, "HISS": 3.57, "r²SCAN": 2.96}, "direct_multiphonon_cross_section_at_300_K_cm²": {"HSE06": 1.4e-19, "HISS": 6.5e-21}, "its_range_among_the_hybrids_in_decades": 1.3, "in_HSE06": {"coupling_eV_per_u½Å": 0.017, "coupling_taken_at": "C_Si–C_Si(-1)", "Sommerfeld_factor_at_300_K": 1.0, "coefficient_at_300_K_cm³_per_s": 1.9e-12, "cross_section_cm²": {"150 K": 1.8e-19, "450 K": 1.6e-19}, "its_activation_energy_near_300_K_eV": 0.0}}, "hole_capture": {"reaction": "C_Si–C_Si(-1) + h⁺ → C_Si–C_Si(0)", "centre": "attractive", "energy_released_eV": {"HSE06": 3.79, "DD-r²SCAN": 4.23, "HISS": 4.22, "r²SCAN": 3.13}, "Marcus's_barrier_eV": {"HSE06": 2.2, "DD-r²SCAN": 2.44, "HISS": "over 2.5", "r²SCAN": 1.3}, "emitted_light_eV": {"HSE06": 2.71, "DD-r²SCAN": 3.01, "HISS": 3.05, "r²SCAN": 2.02}, "its_width_at_0_K_eV": {"HSE06": 0.81, "DD-r²SCAN": 0.86, "HISS": 0.85, "r²SCAN": 0.8}, "absorbed_light_that_frees_the_carrier_eV": {"HSE06": 4.57, "DD-r²SCAN": 5.09, "HISS": 5.09, "r²SCAN": 3.89}, "doubts_on_the_cross_section": "In HSE06 the capture releases over three times its relaxation energy, where one vibration gives far too little, and other routes usually take over. An attractive centre often captures much faster through its hydrogen-like states.", "direct_multiphonon_cross_section_at_300_K_cm²": {"HSE06": 3e-23, "DD-r²SCAN": 3.4e-24, "HISS": 2.3e-24, "r²SCAN": 2.5e-20}, "its_range_among_the_hybrids_in_decades": 1.1, "in_HSE06": {"coupling_eV_per_u½Å": 0.0068, "coupling_taken_at": "C_Si–C_Si(0)", "Sommerfeld_factor_at_300_K": 21.0, "coefficient_at_300_K_cm³_per_s": 3.5e-16, "cross_section_cm²": {"150 K": 3e-23, "450 K": 8e-23}, "its_activation_energy_near_300_K_eV": 0.03}}, "agreement_between_methods": {"the_level_lies": {"in the gap's upper half": "HSE06, DD-r²SCAN, HISS and r²SCAN"}, "the_lower_barrier_on_the_curves_is": {"the electron's": "HSE06 and HISS"}, "the_electron's_capture_is": {"inverted": "HSE06, DD-r²SCAN, HISS and r²SCAN"}, "the_hole's_capture_is": {"inverted": "HSE06, DD-r²SCAN, HISS and r²SCAN"}, "range_of_λ_among_the_hybrids_as_percent_of_its_mean": 11}, "atoms_in_HSE06": {"orbital_that_takes_the_carrier": "By Löwdin's projections at x = 0.5 and one k-point, which can make like atoms differ, it has 52% on C2 (mostly p), 11% on N2 (mostly p), 7% on N3 (mostly p) and 6% on N4 (mostly p), and 1% on the half of the atoms that is furthest from the defect.", "bonds_and_near_distances_that_change_most_Å_from_0_to_-1": ["N2–C2 1.359 → 1.426", "Si2–N3 1.845 → 1.782", "N3–C2 1.399 → 1.461", "N2–Si1 1.829 → 1.767", "N4–Si3 1.842 → 1.783", "N4–C2 1.407 → 1.466"], "columns": "atom | place at x = 0, in Å from the defect's middle | move to x = 1, in Å | moments at x = 0 and 1, in μB | Bader charges likewise", "nearest_atoms": ["C1 | 0.74 1.64 0.18 | 0.01 0.01 0.01 | 0.00 0.00 | 1.51 1.51", "C2 | -0.74 -1.64 -0.18 | -0.02 -0.17 0.00 | 0.00 0.51 | 1.45 1.04", "N1 | -0.36 1.05 0.01 | 0.01 0.01 0.01 | 0.00 0.00 | -1.71 -1.71", "N2 | 0.61 -1.77 -0.18 | 0.05 0.02 0.00 | 0.00 0.10 | -1.84 -1.92", "N3 | -1.44 -1.63 -1.40 | -0.03 0.00 -0.05 | 0.00 0.07 | -1.81 -1.91", "N4 | -1.44 -1.64 1.04 | -0.03 0.00 0.05 | 0.00 0.07 | -1.82 -1.91", "N5 | 0.90 3.06 -0.10 | 0.01 0.01 0.00 | 0.00 0.00 | -1.92 -1.93", "N6 | 1.72 1.10 1.17 | 0.01 0.02 0.01 | 0.00 0.00 | -1.91 -1.91", "Si1 | 1.64 -2.13 -1.65 | -0.01 0.00 0.03 | 0.00 0.02 | 3.18 3.18", "Si2 | -0.74 -1.00 -2.98 | -0.02 0.00 0.03 | 0.00 0.03 | 3.17 3.17", "Si3 | -0.76 -0.99 2.63 | -0.02 0.01 -0.03 | 0.00 0.03 | 3.17 3.17"]}, "curves_in_HSE06": {"columns": "x | Q in u½Å | the cell's energy in eV above its own minimum, of C_Si–C_Si(0) | of C_Si–C_Si(-1). Brackets mark a point that the curve leaves out, as one charge's electrons are changing their state there or before it, and a dash one that wasn't obtained.", "points": ["-1.78 | -1.71 | 2.584 | –", "-1.28 | -1.24 | 1.389 | (2.602)", "-0.83 | -0.80 | 0.594 | 1.742", "-0.40 | -0.38 | 0.138 | 1.066", "0.00 | 0.00 | 0.000 | 0.570", "0.25 | 0.24 | 0.055 | 0.330", "0.50 | 0.48 | 0.221 | 0.152", "0.75 | 0.72 | 0.498 | 0.039", "1.00 | 0.97 | 0.882 | 0.000", "1.48 | 1.43 | 1.904 | 0.155", "1.93 | 1.86 | 3.187 | 0.613", "2.39 | 2.30 | 4.729 | 1.404", "2.87 | 2.77 | (6.480) | 2.594"]}, "host_crystal": {"primitive_cell_Å": ["0.0000 0.0000 -2.9061", "3.8027 -6.5865 0.0000", "-7.6055 0.0000 0.0000"], "supercell_matrix": [[0, 2, 1], [0, 1, -1], [-4, -1, 0]], "nearest_image_Å": 13.2, "means_over_directions_in_r²SCAN": {"optical_permittivity": 4.02, "static_permittivity": 7.75, "mean_longitudinal_optical_phonon_meV": 130}, "masses_of_one_band_and_valley_in_HSE06": {"electron": {"density_of_states": 0.71, "harmonic_mean": 0.47}, "hole": {"density_of_states": 1.0, "harmonic_mean": 0.96}}}, "notes_on_the_results": {"notes_with_values_in_HSE06_unless_they_name_another_method": ["This C_Si–C_Si(-1) lies 0.47 eV above the lowest that was found at that charge, and so is metastable. The level between the two charges' lowest states is at 3.32 eV from the valence band's edge.", "C_Si–C_Si(-1) is never the lowest charge (a negative U), by at least 0.14 eV: 0 and -2 are equal at 3.19 eV from the valence band's edge.", "In the search for starts this pair at 0 lay above its separated parts at every Fermi level, so there it isn't bound, and would last only while they can't move.", "In DD-r²SCAN and r²SCAN the level stops moving along the line before it reaches the conduction band. An excited state, which an extended curve may follow, or other motions could still take it there, so this doesn't show that electrons are captured slowly."]}, "run_times": ["HSE06 relaxation and search for lower electronic states in our DFT code, 4 runs (168 atoms): 17 to 29 s each on one H100.", "HSE06 in our DFT code: both charges' relaxations, the points of both curves, and the searches for lower electronic states (168 atoms): 150 s on one H100.", "HSE06 relaxation of the perfect supercell, and band edges in the primitive cell, in our DFT code (168 atoms): 27 s on one H200.", "HSE06 electron–phonon couplings with the band edges in our DFT code (168 atoms): 102 s on one H100.", "DD-r²SCAN in our DFT code: both charges' relaxations, the points of both curves, and the searches for lower electronic states (168 atoms): 154 s on one H100.", "DD-r²SCAN relaxation of the perfect supercell, and band edges in the primitive cell, in our DFT code (168 atoms): 17 s on one H200.", "HISS in our DFT code: both charges' relaxations, the points of both curves, and the searches for lower electronic states (168 atoms): 182 s on one H100.", "HISS relaxation of the perfect supercell, and band edges in the primitive cell, in our DFT code (168 atoms): 37 s on one H200.", "r²SCAN in our DFT code: both charges' relaxations, the points of both curves, and the searches for lower electronic states (168 atoms): 487 s on 32 vCPUs (Intel Xeon 6975P-C).", "r²SCAN relaxation of the perfect supercell, and band edges in the primitive cell, in our DFT code (168 atoms): 12 s on 32 vCPUs (AMD EPYC)."]}